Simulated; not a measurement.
{"formula": "MnSiO3", "space_group": "P-1", "property": "magnetic ordering temperature, exchange couplings and magnons", "method": {"name": "r²SCAN+U (U = 1.7 eV on Mn) fit to collinear orders' energies, with a classical Monte Carlo", "program": "The DFT code and UppASD 6.0.2", "known_error": "On oxides and fluorides with a U it was mostly too low, and came within a quarter of the measured ordering temperature for 7 of 9 in our first test but only 1 of 11 in a second, where it gave 0.1 to 2 times the measured one, and it was far too high for a ferromagnetic iodide."}, "notes": ["These values belong to the calculated collinear order, which may well not be the real one, and another order would have others.", "The couplings are from the energies of collinear orders, with the relaxed crystal held. 25 runs were made, in cells of up to 140 atoms. The k-meshes have 8 to 18 points.", "The model leaves out anisotropy, which can hold a collinear order against a small gain.", "The Curie–Weiss temperature is much rougher than an ordering temperature, and can have the wrong sign where couplings compete.", "A coupling's neighbours are the number of such pairs that an atom of its first site has, on average.", "With the same couplings, quantum spins S would have mean-field and Curie–Weiss temperatures (S + 1)/S times as large as these classical ones.", "With a U the couplings and magnons may still be too strong. Classical spins order too low, which can hide that in the temperature.", "An element's sites are numbered as they come in the structure.", "The remaining notes are on the crystal's structure and ground state.", "In our tests on oxides of divalent Mn or Ni, the gap in r²SCAN with a U was mostly too narrow, by up to 1.8 eV.", "r²SCAN+U can choose the wrong magnetic order, or give one to a crystal that really has none."], "caution": "Some of these results are doubtful; see the notes after them.", "values": {"curie_temperature_K": null, "mean_field_temperature_K": null, "curie_weiss_temperature_K": -33, "model_keeps_the_order": false, "magnon_bandwidth_meV": null, "mean_spins_with_what_they_induce_μB": {"Mn1": 5.0, "Mn2": 5.0, "Mn3": 5.0, "Mn4": 5.0, "Mn5": 5.0, "Mn6": 5.0, "Mn7": 5.0}, "chief_couplings": [{"pair": "Mn1–Mn5", "distance_Å": 3.15, "neighbours": 1, "spins": "opposed", "J_meV": -5.61}, {"pair": "Mn1–Mn5", "distance_Å": 3.44, "neighbours": 1, "spins": "opposed", "J_meV": -3.66}, {"pair": "Mn2–Mn6", "distance_Å": 3.15, "neighbours": 1, "spins": "opposed", "J_meV": -1.95}, {"pair": "Mn4–Mn6", "distance_Å": 3.17, "neighbours": 1, "spins": "opposed", "J_meV": -1.85}, {"pair": "Mn2–Mn3", "distance_Å": 3.22, "neighbours": 1, "spins": "half opposed", "J_meV": -2.66}, {"pair": "Mn1–Mn7", "distance_Å": 3.23, "neighbours": 1, "spins": "parallel", "J_meV": -2.6}, {"pair": "Mn1–Mn3", "distance_Å": 3.24, "neighbours": 1, "spins": "opposed", "J_meV": -2.05}, {"pair": "Mn4–Mn7", "distance_Å": 3.24, "neighbours": 1, "spins": "half opposed", "J_meV": -1.4}, {"pair": "Mn5–Mn7", "distance_Å": 3.3, "neighbours": 1, "spins": "opposed", "J_meV": -7.03}, {"pair": "Mn2–Mn4", "distance_Å": 3.34, "neighbours": 1, "spins": "opposed", "J_meV": -1.43}, {"pair": "Mn1–Mn4", "distance_Å": 3.37, "neighbours": 1, "spins": "half opposed", "J_meV": -0.71}, {"pair": "Mn3–Mn4", "distance_Å": 3.46, "neighbours": 1, "spins": "half opposed", "J_meV": 0.74}, {"pair": "Mn5–Mn5", "distance_Å": 3.72, "neighbours": 1, "spins": "parallel", "J_meV": 2.91}, {"pair": "Mn6–Mn6", "distance_Å": 4.91, "neighbours": 1, "spins": "opposed", "J_meV": -1.55}]}, "measured": ["Measured on MnSiO3 (triclinic, P-1): Curie-Weiss temperature -45 K."], "structure": {"cell": {"a": 6.73, "b": 7.613, "c": 16.004, "alpha": 91.96, "beta": 96.12, "gamma": 94.8}, "sites": [["Mn", "2i", 0.0429, 0.0678, 0.1047], ["Mn", "2i", 0.0675, 0.5341, 0.606], ["Mn", "2i", 0.1595, 0.6146, 0.8059], ["Mn", "2i", 0.1725, 0.145, 0.3129], ["Mn", "2i", 0.1958, 0.6888, 0.0174], ["Mn", "2i", 0.2631, 0.2395, 0.5081], ["Mn", "2i", 0.3759, 0.8518, 0.2066], ["Si", "2i", 0.1205, 0.2065, 0.7517], ["Si", "2i", 0.2201, 0.8368, 0.4704], ["Si", "2i", 0.2412, 0.2878, 0.9342], ["Si", "2i", 0.3193, 0.9186, 0.663], ["Si", "2i", 0.3234, 0.4541, 0.1899], ["Si", "2i", 0.4227, 0.5413, 0.3807], ["Si", "2i", 0.4924, 0.8201, 0.9119], ["O", "2i", 0.0332, 0.6939, 0.4807], ["O", "2i", 0.0591, 0.1687, 0.9705], ["O", "2i", 0.0692, 0.3985, 0.7234], ["O", "2i", 0.0697, 0.922, 0.2253], ["O", "2i", 0.1379, 0.3059, 0.1933], ["O", "2i", 0.155, 0.7685, 0.6899], ["O", "2i", 0.1681, 0.0188, 0.4286], ["O", "2i", 0.1773, 0.4854, 0.9287], ["O", "2i", 0.2355, 0.1141, 0.6788], ["O", "2i", 0.2497, 0.3871, 0.3947], ["O", "2i", 0.2556, 0.8453, 0.9072], ["O", "2i", 0.2769, 0.6197, 0.1342], ["O", "2i", 0.2837, 0.2207, 0.8386], ["O", "2i", 0.3414, 0.8988, 0.5626], ["O", "2i", 0.3515, 0.0165, 0.1019], ["O", "2i", 0.3547, 0.48, 0.5773], ["O", "2i", 0.3794, 0.738, 0.4178], ["O", "2i", 0.4182, 0.5567, 0.2786], ["O", "2i", 0.448, 0.2651, 0.9958], ["O", "2i", 0.4612, 0.0717, 0.2862], ["O", "2i", 0.4946, 0.6535, 0.8422]], "relaxed_in": "r²SCAN+U (U = 1.7 eV on Mn)", "starting_structure": "a measured one from the Crystallography Open Database"}, "ground_state": {"method": "r²SCAN+U", "program": "dft", "energy_above_hull_meV_per_atom": 0, "magnetic_order": "ferrimagnetic", "kind_of_order_is_decided_in_this_method": false}, "notes_on_the_results": {"notes": ["They are fitted to E = −Σ J e·e over pairs of unit vectors, so a positive J favours parallel spins. There are 18 couplings, out to 4.9 Å, which take in those of longer bonds. Of the couplings, 4 are too small to tell from none, and taken as none. The fit has no separate term for 3 bonds within that reach. The fit misses the energies by 0.17 meV per spin, where those energies span 7.5 meV per spin. So large a misfit could hide weak couplings that matter, so the results are rough.", "All of one atom's couplings add up to: Mn1 +8.72, Mn2 +3.39, Mn3 +2.05, Mn4 +3.28, Mn5 +19.2, Mn6 +5.35, Mn7 +4.43 meV. In such a sum each counts as positive where it favours this order. In the model, parallel spins lie 7.5 meV per spin above this order, with the structure held.", "Cooled in UppASD, the model ends in another collinear order, 0.79 meV per spin below this order. That gain is 19.2% of the cooled state's energy. In that state the Mn2–Mn3 pairs at 3.22 Å that are parallel in this order have a mean cosine of −1.00, and the Mn4–Mn7 pairs at 3.24 Å that are parallel in this order have a mean cosine of −1.00.", "In a classical Monte Carlo (UppASD) the cooled state orders at 11 K, against 48 K in mean field. Since that state isn't the collinear order that was calculated, neither of its temperatures is given as a value. Many other orders have almost the same energy, and the order in which the simulated sample began may only be frozen in, so the Monte Carlo's figure is an upper bound.", "The remaining notes are on the crystal's structure and ground state.", "The magnetic order is undecided, since the lowest states are too close to rank with confidence."]}, "run_times": {"this_property": ["r²SCAN+U single point, 25 runs (spin-polarised): from 22 s to 64 s (both of those: 70 atoms, 18 k-points) on 16 vCPUs (AMD EPYC), summing to 18 min.", "UppASD, classical Heisenberg Monte Carlo temperature scan with the model's ground state (14 spins and 26 couplings per cell, supercells of some thousands of spins): 24 s on 16 vCPUs (AMD EPYC).", "Together these used 4.9 vCPU-hours."]}}